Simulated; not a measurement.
{"formula": "Li2CdSiS4", "space_group": "Pmn2_1", "property": "Pockels effect", "method": {"name": "r²SCAN perturbation theory for χ⁽²⁾, the Raman tensors, the Born charges and the vibrations at Γ, in a clamped cell at 0 K and at low optical frequency", "program": "The DFT code, with our own scripts for combining those by Veithen, Gonze and Ghosez's formula", "known_error": "In our tests on ten bulk crystals with gaps over 1.5 eV in r²SCAN, a main entry was typically 16% from the measured one and 0.6 to 1.3 times it, but three or four times off against films of AlN and GaN, and other entries were rougher."}, "notes": ["r is in Voigt's notation, with x, y and z along a, b and c. Symmetry gives the entries that aren't listed, and all change sign in the inverted crystal.", "Each largest value is over all polarisations of the light and directions of the field. The field's sense, which isn't given, is the one that makes r positive, and its parts' signs follow that.", "A field E changes the refractive index n by −n³rE/2.", "The remaining notes are on the crystal's structure and ground state.", "The gap in r²SCAN is typically 20 to 30% too narrow, by our tests."], "structure": {"cell": {"a": 7.662, "b": 6.801, "c": 6.342}, "sites": [["Li", "4b", 0.2457, 0.1702, 0], ["Cd", "2a", 0, 0.3554, 0.4998], ["Si", "2a", 0, 0.6756, 1.0006], ["S", "2a", 0, 0.3761, 0.903], ["S", "2a", 0, 0.6947, 0.3361], ["S", "4b", 0.223, 0.8282, 0.8825]], "relaxed_in": "r²SCAN", "starting_structure": "a calculated one from the Open Quantum Materials Database"}, "values": {"largest_r_pm_per_V": 1.45, "largest_n3r_pm_per_V": 13.4, "largest_n3r_over_the_permittivity_along_the_field_pm_per_V": 1.78, "of_the_largest_r": {"light_polarised": "along c", "field": "along c", "electrons_part_pm_per_V": 1.46, "ions_part_pm_per_V": -0.01, "clamped_permittivity_along_the_field": 7.54, "vibrations_that_give_most": [{"frequency_cm-1": 95, "part_pm_per_V": 0.34, "kinetic_energy": "51% on S and 34% on Cd"}, {"frequency_cm-1": 254, "part_pm_per_V": -0.24, "kinetic_energy": "88% on S"}, {"frequency_cm-1": 126, "part_pm_per_V": 0.22, "kinetic_energy": "47% on S, 25% on Cd and 24% on Si"}]}, "r_pm_per_V": {"r33": -1.45, "r51": 1.02, "r23": 0.92, "r13": 0.87, "r42": 0.57}, "electrons_parts_pm_per_V": {"r33": -1.46, "r51": 0.75, "r23": 0.7, "r13": 0.73, "r42": 0.64}, "ions_parts_pm_per_V": {"r33": 0.01, "r51": 0.27, "r23": 0.23, "r13": 0.14, "r42": -0.07}, "refractive_indices_for_light_polarised": {"along a": 2.142, "along b": 2.008, "along c": 2.101}}, "ground_state": {"method": "r²SCAN", "program": "dft", "energy_above_hull_meV_per_atom": 0, "magnetic_order": "none"}, "notes_on_the_results": {"notes": ["The electrons' response keeps r²SCAN's own gap, which is about 3.2 eV on its k-mesh, though a mesh can miss the band edges. The cell is clamped, as above its acoustic resonances, so the part that a piezoelectric strain adds is left out.", "The product n³r is largest for about the same light and field as r.", "The ratio of n³r to the clamped permittivity along the field is largest for about the same light and field as r."]}, "run_times": {"this_property": ["r²SCAN DFPT Raman tensors and χ⁽²⁾ with their ground state (16 atoms, 18 k-points, 4×4×4 k-mesh for the density and further k-points of its own for the field's response): 3.7 min on 16 vCPUs (AMD EPYC).", "r²SCAN DFPT Γ-point phonons, permittivity and Born charges with their ground state (16 atoms, 36 k-points, further k-points of its own for the field's response): 6 s on one H100 GPU.", "Together these used 59 vCPU-minutes and 6 s of an H100."]}}